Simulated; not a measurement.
{"formula": "ScMg3Pt12", "space_group": "P4/mmm", "property": "electric field gradients and quadrupole couplings", "method": {"name": "r²SCAN", "program": "dft", "known_error": "These runs use's own PAW data, which differ from the ground state's."}, "notes": ["The gradients are for atoms at rest. Vzz is the tensor's principal value of largest size. A coupling is the size of eQVzz/h, for the isotope's tabulated quadrupole moment Q (Stone, IAEA, INDC(NDS)-0833, 2021). A site's number counts its element's sites in the structure's order.", "Spin–orbit coupling is left out, which can move the gradients at and beside Pt. In our tests it moved some heavy elements' by next to nothing, and Bi's in Bi₂Se₃ by over half."], "caution": "Some of these results are doubtful; see the notes after them.", "structure": {"cell": {"a": 3.941, "c": 15.76}, "sites": [["Sc", "1a", 0, 0, 0], ["Mg", "1b", 0, 0, 0.5], ["Mg", "2g", 0, 0, 0.2522], ["Pt", "1c", 0.5, 0.5, 0], ["Pt", "1d", 0.5, 0.5, 0.5], ["Pt", "2h", 0.5, 0.5, 0.2512], ["Pt", "4i", 0, 0.5, 0.1268], ["Pt", "4i", 0, 0.5, 0.3757]], "relaxed_in": "r²SCAN", "starting_structure": "a guess, made by putting other elements into another crystal's structure, and relaxing or resizing it with learned potentials"}, "values": {"sites": {"Sc": {"Vzz_1e21_V_per_m2": -0.1, "asymmetry": 0.0, "isotope": "45Sc", "quadrupole_coupling_size_MHz": 0.529, "highest_NQR_line_MHz": 0.113}, "Mg1": {"Vzz_1e21_V_per_m2": 0.04}, "Mg2": {"Vzz_1e21_V_per_m2": 0.06, "asymmetry": 0.0, "isotope": "25Mg", "quadrupole_coupling_size_MHz": 0.295, "highest_NQR_line_MHz": 0.089}, "Pt1": {"Vzz_1e21_V_per_m2": -11.6, "asymmetry": 0.0, "Vzz_axis": "along c"}, "Pt2": {"Vzz_1e21_V_per_m2": -5.78, "asymmetry": 0.0, "Vzz_axis": "along c"}, "Pt3": {"Vzz_1e21_V_per_m2": -3.96, "asymmetry": 0.0, "Vzz_axis": "along c"}, "Pt4": {"Vzz_1e21_V_per_m2": -6.65, "asymmetry": 0.12, "Vzz_axis": "at right angles to c"}, "Pt5": {"Vzz_1e21_V_per_m2": -5.46, "asymmetry": 0.69, "Vzz_axis": "at right angles to c"}}}, "ground_state": {"method": "r²SCAN", "program": "dft", "energy_above_hull_meV_per_atom": 2, "magnetic_order": "none"}, "notes_on_the_results": {"notes": ["At Pt2, a coarser mesh of k-points changes the gradient by 5%.", "At Pt5, a coarser mesh of k-points changes the gradient by 6%.", "By Löwdin's projections in the DFT code, Pt1's d orbitals hold 8.98 electrons, and dxy + dx²−y² − (dxz + dyz)/2 − dz² is +0.06, with z along the axis of Vzz; Pt2's d orbitals hold 9.08 electrons, and dxy + dx²−y² − (dxz + dyz)/2 − dz² is +0.14, with z along the axis of Vzz; Pt4's d orbitals hold 9.03 electrons, and dxy + dx²−y² − (dxz + dyz)/2 − dz² is +0.11, with z along the axis of Vzz. These counts move charge from anions to cations, so they compare only between sites with like neighbours, and to about 0.03 electron. A positive imbalance makes Vzz more positive, but uneven p orbitals, which aren't counted, often outweigh it.", "The gradient at Pt1, Pt2, Pt3, Pt4 and Pt5 is what is left of large parts that cancel.", "At Sc, Mg1 and Mg2, a coarser mesh of k-points may change the gradient by up to a quarter, or by 0.04 × 10²¹ V/m² where it is small.", "We haven't compared a gradient at Pt1, Pt2, Pt3, Pt4 and Pt5 with measurement, so the known error doesn't cover it.", "At Mg1 the asymmetry comes out as 0.00, and 25Mg's coupling and highest NQR line as 0.19 and 0.057 MHz. Only Vzz is given as a value, and it shows only that the gradient is near zero, since in a metal so small a one may be mostly the k-mesh's noise."]}, "run_times": {"this_property": ["r²SCAN single point with electric field gradients (16 atoms, 768 k-points): 63 s on 4 vCPUs (Intel Xeon).", "r²SCAN single point with electric field gradients on a coarser k-mesh as a check (16 atoms, 392 k-points): 1.8 min on 4 vCPUs (Intel Xeon).", "r²SCAN single point (16 atoms, 864 k-points): 34 s on 16 vCPUs (Intel Xeon).", "Together these used 20 vCPU-minutes."]}}